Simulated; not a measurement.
{"series": "P on Te in CdTe", "what_changes": "the dopant's concentration, and with it the shape of its ordered array", "about": "These values are gathered from the members' own records, and the series may have further members that aren't given here. A pair of members is compared in the methods that have both. The methods disagree on it if two put it in opposite orders, each by more than any stated margin, and it's otherwise too close to tell if one is within that margin. Signs are counted likewise. A percentage is null where the mean size is within the margin. Agreement between methods doesn't show that they're right.", "quantities": [{"quantity": "free electrons for each dopant, with holes negative", "methods_and_checks": ["Plane-wave PAW calculations in VASP 6.6.1 (our patched build) of ordered supercells with the undoped lattice, on r²SCAN's structures (with rVV10 in a layered host), with no spin–orbit coupling. Our own script unfolds their bands onto the host's."], "members": [{"member": "1.56% of the Te sites (2.3×10²⁰ cm⁻³)", "r²SCAN": -1.0, "TASK": -1.0, "LAK": -1.0}, {"member": "3.12% of the Te sites (4.5×10²⁰ cm⁻³)", "HSE06": -1.0, "r²SCAN": -1.0, "TASK": -1.0, "LAK": -1.0}, {"member": "6.25% of the Te sites (9.0×10²⁰ cm⁻³)", "HSE06": -1.0, "r²SCAN": -1.0, "TASK": -1.0, "LAK": -1.0}], "agreement": {"margin": 0.15, "all methods": {"on_each_member's_sign": {"agree": 3, "disagree": 0}, "on_each_pair's_order": {"agree": 0, "disagree": 0, "too_close_to_tell": 3}}, "TASK against r²SCAN": {"on_each_member's_sign": {"agree": 3, "disagree": 0}, "on_each_pair's_order": {"agree": 0, "disagree": 0, "too_close_to_tell": 3}, "mean_difference": 0.0, "mean_absolute_difference_as_percent_of_the_mean_size": 0.0, "mean_absolute_difference_in_changes_between_members_as_percent_of_their_mean_size": null}, "LAK against r²SCAN": {"on_each_member's_sign": {"agree": 3, "disagree": 0}, "on_each_pair's_order": {"agree": 0, "disagree": 0, "too_close_to_tell": 3}, "mean_difference": 0.0, "mean_absolute_difference_as_percent_of_the_mean_size": 0.0, "mean_absolute_difference_in_changes_between_members_as_percent_of_their_mean_size": null}, "HSE06 against r²SCAN": {"on_each_member's_sign": {"agree": 2, "disagree": 0}, "on_each_pair's_order": {"agree": 0, "disagree": 0, "too_close_to_tell": 1}, "mean_difference": 0.0, "mean_absolute_difference_as_percent_of_the_mean_size": 0.0, "mean_absolute_difference_in_changes_between_members_as_percent_of_their_mean_size": null}}}, {"quantity": "the change in the gap between the host's band edges, at the undoped lattice, in eV", "methods_and_checks": ["Plane-wave PAW calculations in VASP 6.6.1 (our patched build) of ordered supercells with the undoped lattice, on r²SCAN's structures (with rVV10 in a layered host), with no spin–orbit coupling. Our own script unfolds their bands onto the host's. None of these functionals has the carriers' dynamical screening, which narrows a real doped crystal's gap, and only the hybrid has part of their exchange. The gap's narrowing by carriers missed our check: for Si in β-Ga₂O₃ and Zn in GaAs, HSE06 gave only about 12% of that inferred from measurements, and the meta-GGAs about 5%. For 11 isovalent dopants in tetrahedral hosts and In₂O₃, HSE06's change of gap, with the lattice free, always had the measured sign, and a median error of 0.02 eV, or 18% (15 to 34% in the meta-GGAs). It missed our check on the differences between one host's dopants. The array's shape matters. For 147 dopants in two shapes of cell, scaled to one concentration, r²SCAN's change of gap differed by a median of 0.012 eV (28% of it), and for one in ten by over 0.04 eV, or more than its own size. The edges are the host's own, at Γ and at Γ, and each is the mean of any states that the dopant splits, at one k-point of the cell. Its own states, a split-off one or another valley may lie further into the gap."], "members": [{"member": "1.56% of the Te sites (2.3×10²⁰ cm⁻³)", "r²SCAN": -0.022, "TASK": -0.024, "LAK": -0.022}, {"member": "3.12% of the Te sites (4.5×10²⁰ cm⁻³)", "HSE06": -0.046, "r²SCAN": -0.03, "TASK": -0.031, "LAK": -0.029}, {"member": "6.25% of the Te sites (9.0×10²⁰ cm⁻³)", "HSE06": -0.077, "r²SCAN": -0.049, "TASK": -0.045, "LAK": -0.048}], "agreement": {"margin": 0.01, "all methods": {"on_each_member's_sign": {"agree": 3, "disagree": 0}, "on_each_pair's_order": {"agree": 2, "disagree": 0, "too_close_to_tell": 1}}, "TASK against r²SCAN": {"on_each_member's_sign": {"agree": 3, "disagree": 0}, "on_each_pair's_order": {"agree": 2, "disagree": 0, "too_close_to_tell": 1}, "mean_difference": 0.000333, "mean_absolute_difference_as_percent_of_the_mean_size": 6.9, "mean_absolute_difference_in_changes_between_members_as_percent_of_their_mean_size": 22.2}, "LAK against r²SCAN": {"on_each_member's_sign": {"agree": 3, "disagree": 0}, "on_each_pair's_order": {"agree": 2, "disagree": 0, "too_close_to_tell": 1}, "mean_difference": 0.000667, "mean_absolute_difference_as_percent_of_the_mean_size": 2.0, "mean_absolute_difference_in_changes_between_members_as_percent_of_their_mean_size": 3.7}, "HSE06 against r²SCAN": {"on_each_member's_sign": {"agree": 2, "disagree": 0}, "on_each_pair's_order": {"agree": 1, "disagree": 0}, "mean_difference": -0.022, "mean_absolute_difference_as_percent_of_the_mean_size": 55.7, "mean_absolute_difference_in_changes_between_members_as_percent_of_their_mean_size": 63.2}}}, {"quantity": "the change in the gap once the lattice is free, in eV", "methods_and_checks": ["Plane-wave PAW calculations in VASP 6.6.1 (our patched build) of ordered supercells with the undoped lattice, on r²SCAN's structures (with rVV10 in a layered host), with no spin–orbit coupling. Our own script unfolds their bands onto the host's. None of these functionals has the carriers' dynamical screening, which narrows a real doped crystal's gap, and only the hybrid has part of their exchange. The gap's narrowing by carriers missed our check: for Si in β-Ga₂O₃ and Zn in GaAs, HSE06 gave only about 12% of that inferred from measurements, and the meta-GGAs about 5%. For 11 isovalent dopants in tetrahedral hosts and In₂O₃, HSE06's change of gap, with the lattice free, always had the measured sign, and a median error of 0.02 eV, or 18% (15 to 34% in the meta-GGAs). It missed our check on the differences between one host's dopants. The array's shape matters. For 147 dopants in two shapes of cell, scaled to one concentration, r²SCAN's change of gap differed by a median of 0.012 eV (28% of it), and for one in ten by over 0.04 eV, or more than its own size. The edges are the host's own, at Γ and at Γ, and each is the mean of any states that the dopant splits, at one k-point of the cell. Its own states, a split-off one or another valley may lie further into the gap. To that is added the undoped host's change of gap, in r²SCAN, under the strain that would free the doped cell."], "members": [{"member": "1.56% of the Te sites (2.3×10²⁰ cm⁻³)", "r²SCAN": -0.005, "TASK": -0.007, "LAK": -0.004}, {"member": "3.12% of the Te sites (4.5×10²⁰ cm⁻³)", "HSE06": -0.012, "r²SCAN": 0.005, "TASK": 0.004, "LAK": 0.005}, {"member": "6.25% of the Te sites (9.0×10²⁰ cm⁻³)", "HSE06": -0.009, "r²SCAN": 0.019, "TASK": 0.023, "LAK": 0.02}], "agreement": {"margin": 0.01, "all methods": {"on_each_member's_sign": {"agree": 0, "disagree": 0, "too_close_to_tell": 3}, "on_each_pair's_order": {"agree": 1, "disagree": 0, "too_close_to_tell": 2}}, "TASK against r²SCAN": {"on_each_member's_sign": {"agree": 1, "disagree": 0, "too_close_to_tell": 2}, "on_each_pair's_order": {"agree": 2, "disagree": 0, "too_close_to_tell": 1}, "mean_difference": 0.000333, "mean_absolute_difference_as_percent_of_the_mean_size": null, "mean_absolute_difference_in_changes_between_members_as_percent_of_their_mean_size": 25.0}, "LAK against r²SCAN": {"on_each_member's_sign": {"agree": 1, "disagree": 0, "too_close_to_tell": 2}, "on_each_pair's_order": {"agree": 2, "disagree": 0, "too_close_to_tell": 1}, "mean_difference": 0.000667, "mean_absolute_difference_as_percent_of_the_mean_size": null, "mean_absolute_difference_in_changes_between_members_as_percent_of_their_mean_size": 4.2}, "HSE06 against r²SCAN": {"on_each_member's_sign": {"agree": 0, "disagree": 0, "too_close_to_tell": 2}, "on_each_pair's_order": {"agree": 0, "disagree": 0, "too_close_to_tell": 1}, "mean_difference": -0.0225, "mean_absolute_difference_as_percent_of_the_mean_size": 187.5, "mean_absolute_difference_in_changes_between_members_as_percent_of_their_mean_size": 78.6}}}, {"quantity": "the Fermi level's depth into the valence band, in eV", "methods_and_checks": ["Plane-wave PAW calculations in VASP 6.6.1 (our patched build) of ordered supercells with the undoped lattice, on r²SCAN's structures (with rVV10 in a layered host), with no spin–orbit coupling. Our own script unfolds their bands onto the host's. The rise of the absorption edge, or of the Fermi level over the valence edge, missed our check: for 10 donors in oxides and GaN, HSE06's was always above the measured one, by a median of 0.24 eV, or 82%, and the meta-GGAs' by 0.23 to 0.29 eV. It had the right order in 39 of the 41 pairs of one lab's samples that differ by over 0.05 eV. Between two shapes of cell, for 120 donors and acceptors in r²SCAN, the dopant's effect on the Fermi level differed by a median of 0.006 eV (2% of its depth), and for one in ten by over 0.04 eV (9%). Its effect on the mass differed by under 4% of the mass for nine in ten."], "members": [{"member": "1.56% of the Te sites (2.3×10²⁰ cm⁻³)", "r²SCAN": 0.077, "TASK": 0.078, "LAK": 0.077}, {"member": "3.12% of the Te sites (4.5×10²⁰ cm⁻³)", "HSE06": 0.127, "r²SCAN": 0.12, "TASK": 0.12, "LAK": 0.119}, {"member": "6.25% of the Te sites (9.0×10²⁰ cm⁻³)", "HSE06": 0.196, "r²SCAN": 0.183, "TASK": 0.183, "LAK": 0.182}], "agreement": {"margin": 0.03, "all methods": {"on_each_member's_sign": {"agree": 3, "disagree": 0}, "on_each_pair's_order": {"agree": 3, "disagree": 0}}, "TASK against r²SCAN": {"on_each_member's_sign": {"agree": 3, "disagree": 0}, "on_each_pair's_order": {"agree": 3, "disagree": 0}, "mean_difference": 0.000333, "mean_absolute_difference_as_percent_of_the_mean_size": 0.3, "mean_absolute_difference_in_changes_between_members_as_percent_of_their_mean_size": 0.9}, "LAK against r²SCAN": {"on_each_member's_sign": {"agree": 3, "disagree": 0}, "on_each_pair's_order": {"agree": 3, "disagree": 0}, "mean_difference": -0.000667, "mean_absolute_difference_as_percent_of_the_mean_size": 0.5, "mean_absolute_difference_in_changes_between_members_as_percent_of_their_mean_size": 0.9}, "HSE06 against r²SCAN": {"on_each_member's_sign": {"agree": 2, "disagree": 0}, "on_each_pair's_order": {"agree": 1, "disagree": 0}, "mean_difference": 0.01, "mean_absolute_difference_as_percent_of_the_mean_size": 6.6, "mean_absolute_difference_in_changes_between_members_as_percent_of_their_mean_size": 9.5}}}, {"quantity": "the holes' optical mass, in free electron masses", "methods_and_checks": ["Plane-wave PAW calculations in VASP 6.6.1 (our patched build) of ordered supercells with the undoped lattice, on r²SCAN's structures (with rVV10 in a layered host), with no spin–orbit coupling. Our own script unfolds their bands onto the host's. The masses missed our check against measured plasma energies: for 10 pairs of host and dopant, HSE06's median error was 32%, and the meta-GGAs' 19 to 34%. In HSE06, Mo in In₂O₃ got no mass, and counts as a miss. P in Ge was within 1%, Sn in In₂O₃ about 10% too light, C in GaAs 45% too heavy, and Nb in SrTiO₃ 65% too light. Two labs' masses for Al in ZnO themselves differ by a factor of 1.8. Between two shapes of cell, for 120 donors and acceptors in r²SCAN, the dopant's effect on the Fermi level differed by a median of 0.006 eV (2% of its depth), and for one in ten by over 0.04 eV (9%). Its effect on the mass differed by under 4% of the mass for nine in ten."], "members": [{"member": "1.56% of the Te sites (2.3×10²⁰ cm⁻³)", "r²SCAN": 0.609, "TASK": 0.618, "LAK": 0.614}, {"member": "3.12% of the Te sites (4.5×10²⁰ cm⁻³)", "HSE06": 0.592, "r²SCAN": 0.619, "TASK": 0.626, "LAK": 0.625}, {"member": "6.25% of the Te sites (9.0×10²⁰ cm⁻³)", "HSE06": 0.611, "r²SCAN": 0.638, "TASK": 0.642, "LAK": 0.648}], "agreement": {"margin": 0.05, "all methods": {"on_each_member's_sign": {"agree": 3, "disagree": 0}, "on_each_pair's_order": {"agree": 0, "disagree": 0, "too_close_to_tell": 3}}, "TASK against r²SCAN": {"on_each_member's_sign": {"agree": 3, "disagree": 0}, "on_each_pair's_order": {"agree": 0, "disagree": 0, "too_close_to_tell": 3}, "mean_difference": 0.00667, "mean_absolute_difference_as_percent_of_the_mean_size": 1.1, "mean_absolute_difference_in_changes_between_members_as_percent_of_their_mean_size": null}, "LAK against r²SCAN": {"on_each_member's_sign": {"agree": 3, "disagree": 0}, "on_each_pair's_order": {"agree": 0, "disagree": 0, "too_close_to_tell": 3}, "mean_difference": 0.007, "mean_absolute_difference_as_percent_of_the_mean_size": 1.1, "mean_absolute_difference_in_changes_between_members_as_percent_of_their_mean_size": null}, "HSE06 against r²SCAN": {"on_each_member's_sign": {"agree": 2, "disagree": 0}, "on_each_pair's_order": {"agree": 0, "disagree": 0, "too_close_to_tell": 1}, "mean_difference": -0.027, "mean_absolute_difference_as_percent_of_the_mean_size": 4.3, "mean_absolute_difference_in_changes_between_members_as_percent_of_their_mean_size": null}}}, {"quantity": "the holes' optical mass over that of the undoped host's rigid bands with as many, less one, in %", "methods_and_checks": ["Plane-wave PAW calculations in VASP 6.6.1 (our patched build) of ordered supercells with the undoped lattice, on r²SCAN's structures (with rVV10 in a layered host), with no spin–orbit coupling. Our own script unfolds their bands onto the host's. Between two shapes of cell, for 120 donors and acceptors in r²SCAN, the dopant's effect on the Fermi level differed by a median of 0.006 eV (2% of its depth), and for one in ten by over 0.04 eV (9%). Its effect on the mass differed by under 4% of the mass for nine in ten."], "members": [{"member": "1.56% of the Te sites (2.3×10²⁰ cm⁻³)", "r²SCAN": 4.0, "TASK": 4.0, "LAK": 4.0}, {"member": "3.12% of the Te sites (4.5×10²⁰ cm⁻³)", "HSE06": 1.0, "r²SCAN": 2.0, "TASK": 3.0, "LAK": 3.0}, {"member": "6.25% of the Te sites (9.0×10²⁰ cm⁻³)", "HSE06": 0.0, "r²SCAN": 1.0, "TASK": 1.0, "LAK": 2.0}], "agreement": {"margin": 8.0, "all methods": {"on_each_member's_sign": {"agree": 0, "disagree": 0, "too_close_to_tell": 3}, "on_each_pair's_order": {"agree": 0, "disagree": 0, "too_close_to_tell": 3}}, "TASK against r²SCAN": {"on_each_member's_sign": {"agree": 0, "disagree": 0, "too_close_to_tell": 3}, "on_each_pair's_order": {"agree": 0, "disagree": 0, "too_close_to_tell": 3}, "mean_difference": 0.333, "mean_absolute_difference_as_percent_of_the_mean_size": null, "mean_absolute_difference_in_changes_between_members_as_percent_of_their_mean_size": null}, "LAK against r²SCAN": {"on_each_member's_sign": {"agree": 0, "disagree": 0, "too_close_to_tell": 3}, "on_each_pair's_order": {"agree": 0, "disagree": 0, "too_close_to_tell": 3}, "mean_difference": 0.667, "mean_absolute_difference_as_percent_of_the_mean_size": null, "mean_absolute_difference_in_changes_between_members_as_percent_of_their_mean_size": null}, "HSE06 against r²SCAN": {"on_each_member's_sign": {"agree": 0, "disagree": 0, "too_close_to_tell": 2}, "on_each_pair's_order": {"agree": 0, "disagree": 0, "too_close_to_tell": 1}, "mean_difference": -1.0, "mean_absolute_difference_as_percent_of_the_mean_size": null, "mean_absolute_difference_in_changes_between_members_as_percent_of_their_mean_size": null}}}, {"quantity": "the rise of the vertical absorption edge with holes, at the undoped lattice, in eV", "methods_and_checks": ["Plane-wave PAW calculations in VASP 6.6.1 (our patched build) of ordered supercells with the undoped lattice, on r²SCAN's structures (with rVV10 in a layered host), with no spin–orbit coupling. Our own script unfolds their bands onto the host's. None of these functionals has the carriers' dynamical screening, which narrows a real doped crystal's gap, and only the hybrid has part of their exchange. The rise of the absorption edge, or of the Fermi level over the valence edge, missed our check: for 10 donors in oxides and GaN, HSE06's was always above the measured one, by a median of 0.24 eV, or 82%, and the meta-GGAs' by 0.23 to 0.29 eV. It had the right order in 39 of the 41 pairs of one lab's samples that differ by over 0.05 eV."], "members": [{"member": "1.56% of the Te sites (2.3×10²⁰ cm⁻³)", "r²SCAN": 0.124, "TASK": 0.117, "LAK": 0.123}, {"member": "3.12% of the Te sites (4.5×10²⁰ cm⁻³)", "HSE06": 0.191, "r²SCAN": 0.197, "TASK": 0.188, "LAK": 0.195}, {"member": "6.25% of the Te sites (9.0×10²⁰ cm⁻³)", "HSE06": 0.289, "r²SCAN": 0.299, "TASK": 0.291, "LAK": 0.297}], "agreement": {"margin": 0.03, "all methods": {"on_each_member's_sign": {"agree": 3, "disagree": 0}, "on_each_pair's_order": {"agree": 3, "disagree": 0}}, "TASK against r²SCAN": {"on_each_member's_sign": {"agree": 3, "disagree": 0}, "on_each_pair's_order": {"agree": 3, "disagree": 0}, "mean_difference": -0.008, "mean_absolute_difference_as_percent_of_the_mean_size": 3.9, "mean_absolute_difference_in_changes_between_members_as_percent_of_their_mean_size": 1.1}, "LAK against r²SCAN": {"on_each_member's_sign": {"agree": 3, "disagree": 0}, "on_each_pair's_order": {"agree": 3, "disagree": 0}, "mean_difference": -0.00167, "mean_absolute_difference_as_percent_of_the_mean_size": 0.8, "mean_absolute_difference_in_changes_between_members_as_percent_of_their_mean_size": 0.6}, "HSE06 against r²SCAN": {"on_each_member's_sign": {"agree": 2, "disagree": 0}, "on_each_pair's_order": {"agree": 1, "disagree": 0}, "mean_difference": -0.008, "mean_absolute_difference_as_percent_of_the_mean_size": 3.2, "mean_absolute_difference_in_changes_between_members_as_percent_of_their_mean_size": 3.9}}}, {"quantity": "the lattice's mean linear strain over the dopants' density, in Å³", "methods_and_checks": ["r²SCAN in VASP 6.6.1 (our patched build): the stress of an ordered supercell, relaxed at the undoped lattice, over the host's stiffness. Against measured lattices, for 17 dopants in Si, Ge, diamond, GaAs, GaSb and two oxides, the median error in the strain over the dopants' density was 0.25 Å³, or 9%, with every sign right, which passed our check. In those oxides, Nb's in SrTiO₃ was 1% too large, and Sn's in In₂O₃ 37% too small. It has no layered host."], "members": [{"member": "1.56% of the Te sites (2.3×10²⁰ cm⁻³)", "r²SCAN": -7.91}, {"member": "3.12% of the Te sites (4.5×10²⁰ cm⁻³)", "r²SCAN": -7.8}, {"member": "6.25% of the Te sites (9.0×10²⁰ cm⁻³)", "r²SCAN": -7.75}]}]}